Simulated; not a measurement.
{"property": "capture of carriers at a defect's level", "host": "β-Si₃N₄", "formula": "Si3N4", "space_group": "P6_3/m", "defect": "a vacancy of N next to an interstitial H", "symbol": "v_N–H_i", "level": "(-1/-2)", "lies_on": "site 2 of N's 2 kinds (3 Si at a mean 1.74 Å in the crystal)", "method": "Every value is calculated by DFT, and not measured, in our plane-wave PAW DFT code. Each is under its method's name: the screened hybrid HSE06; DD-r²SCAN, which is r²SCAN with a share of 1/ε∞ = 0.248 of unscreened exact exchange; the middle-range hybrid HISS; or plain r²SCAN, whose gap is too narrow. The cell has 168 sites, on r²SCAN's lattice, with one mean-value k-point and smooth cutoffs centred on 480 eV (HSE06 and HISS) and 510 eV (DD-r²SCAN and r²SCAN). Each charge's start came from a search of many sites, shapes and spins in r²SCAN and HSE06, on an earlier build. HSE06 relaxed those starts. To find two states that a downhill path joins, one charge's structure is then given the other charge and relaxed. Each method relaxed both states at those spins, and followed each along the line through the minima, with closed shells kept unpolarised. Lower electronic states were searched for at both minima's structures, and not at the other points. The points take a looser SCF tolerance than the default, which moved a test's energy by under 0.2 meV. Where the carrier leaves its orbital on the defect, the difference of the two curves is extended as a straight line. Levels have Kumagai and Oba's correction (Phys. Rev. B 89, 195205), and count from that method's own band edges. The ions beyond the cell are added, as a second vibration that a point charge displaces, to the relaxation energies, Huang–Rhys factors, light, barriers and cross-sections. Cross-sections follow Alkauskas, Yan and Van de Walle (Phys. Rev. B 90, 075202), on each method's anharmonic curves. All take HSE06's electron–phonon coupling with the bands within 26 meV of the edge, uncorrected for the cell's charge, and a point charge's Sommerfeld factor at HSE06's harmonic mean mass. That analysis is by our own code. There is no spin–orbit coupling, dispersion term, vibrational entropy or narrowing of the gap by vibrations.", "lab_check": {"result": "This kind missed most of the marks that were set before it was compared with measurements. Only its levels passed. The figures are HSE06's, mostly for Si, Ge and GaN, and no gate oxide or silicon nitride was checked.", "levels": "Passed in HSE06 and DD-r²SCAN, and missed in the other two. 55 of 57 were found, and missed by 0.13 eV on average (10% of the gap), and by up to 0.67. DD-r²SCAN's missed by 0.13, HISS's by 0.18 and r²SCAN's by 0.28. Differences within a host missed by 0.14 eV, which is 90% of their mean size, though those over 0.2 eV had the right sign in 93% of pairs. The only three in oxides (Ga₂O₃ and ZnO) were all about 0.4 eV too shallow (34 to 71% of their depth). HSE06's gaps of GaN and AlN are 8% too narrow, and the other hybrids' 5 to 16% too wide. Oxides' gaps may be further off.", "relaxation_energies": "Missed. 20 were too large by 0.17 eV on average (53% of the measured mean), as an offset and not a factor, and the other hybrids' were larger still. In GaN about 0.07 eV of that comes from how the measured ones are defined. Changes within a host were good to 28%, and those over 0.1 eV had the right sign in 96% of pairs. Ten phonon energies were 37% too low, largely as they leave out the ions beyond the cell.", "light": "Missed. All 16 energies were too low, by 0.45 eV on average (17%; DD-r²SCAN's missed by 12% and HISS's by 11%) and by up to 1.3 in ZnO, though changes over 0.2 eV within a host all had the right sign. Ten widths in GaN were within 11% on average, but their order was unreliable.", "cross_sections": "Missed badly. 30 of 44 got a value. The 16 that release under three times their relaxation energy were off by a median factor of 10, and by up to 10⁵. The other 14 were off by a median factor of about 6,000, and by up to 10¹⁰ or more, nearly all too low, as were all 7 at attractive centres.", "barriers": "Missed. The cross-sections' own had a value for only 11, which missed by 0.02 eV on average, or as much as their size. Of the 16 classical barriers on the curves, 8 were under 0.1 eV, and the rest were 0.12 to 2.3 eV. So a high barrier or a small cross-section here doesn't show that the real capture is slow."}, "known_error": "A random sample, of 69 levels of 25 defects, was repeated in HSE06 in a cell about twice as large, at one k-point. In gaps over 2 eV the levels moved by 0.3% of the gap on average, the relaxation energies by 1.5% of their mean and the barriers by 5% of theirs. In narrower gaps those were 1.3%, 7% and 27%, the last mostly in a few cases. Cross-sections typically moved under twofold, but at worst by over 10⁵ (in Ge). By the later, fuller set of those repeats, about one in nine distances between the minima, and one in seven Huang–Rhys factors, moved by 10% or more. Searching 26 crossings in all coordinates changed their barriers by about 20% of their mean, and lowered 5 by over 0.1 eV. In a small cell, VASP's HSE06 repeated 172 sums of the two relaxation energies to 0.3% of their mean in the wider gaps, and to 0.5% in the narrower. In one more it ended in another electronic state, and was 55% higher. A barrier that rests on an extended curve is rough. Searching 61 defects again, with three times the random moves, found a lower state at 7 of their 183 stable charges (4%).", "definitions": "Q is the mass-weighted distance along the straight line from the higher charge's minimum (x = 0) to the lower's (x = 1). A charge's relaxation energy is its energy at the other's structure above its own minimum. Its phonon energy is from the cell's curvature along Q about that minimum, and its Huang–Rhys factor counts the phonons in its relaxation. A barrier on the curves is the least classical energy at which the two states meet, with the carrier at its band's edge. Tunnelling or a crossing off the line can make a real activation energy far lower, and a repulsive centre's field adds to it. Marcus's is (released − λ)²/4λ, for the mean relaxation energy λ, where the two are within twofold. A capture is inverted if it releases more than the final charge's relaxation energy. Light's energies are vertical ones, between the level and that band's edge. They're given where they lie in the gap and both charges keep the carrier on the defect, and don't show that it glows. A width is at half height, for a Gaussian. It takes one vibration along the line for all those in the cell, and so is narrower than they would give wherever soft and stiff ones both take part. A cross-section is for direct capture by many phonons alone, into one final structure, and is the coefficient over √(3kT/m), with the density-of-states mass. It leaves out capture through excited or hydrogen-like states, other vibrations, Auger capture and light, so a real one can be far larger. The carrier is taken to be in its band, though many oxides trap holes by themselves. A host's atom between the sites, with an empty site beside it, has sometimes just swung aside by about 1 Å, with its bonds whole. A small v is a vacancy.", "notes_with_values_in_HSE06_unless_they_name_another_method": ["Some of these results are doubtful; see the notes after them."], "band_gap_eV": {"HSE06": 5.77, "DD-r²SCAN": 6.95, "HISS": 6.62, "r²SCAN": 4.99}, "level_above_valence_band_eV": {"HSE06": 3.96, "DD-r²SCAN": 4.68, "HISS": 4.61, "r²SCAN": 3.42}, "distance_between_the_minima_u½Å": {"HSE06": 1.69, "DD-r²SCAN": 1.71, "HISS": 1.73, "r²SCAN": 1.68}, "longest_move_of_an_atom_Å": {"HSE06": 0.17, "DD-r²SCAN": 0.18, "HISS": 0.18, "r²SCAN": 0.17}, "part_of_each_relaxation_energy_from_ions_beyond_the_cell_eV": 0.21, "states": [{"charge": -1, "net_spin_μB": 1, "structure_in_HSE06": "One H lies between the sites, with 2 Si at 1.58 to 1.71 Å. A 3-fold site of N is empty, 1.23 Å from the H.", "relaxation_energy_eV": {"HSE06": 1.05, "DD-r²SCAN": 1.12, "HISS": 1.16, "r²SCAN": 1.03}, "phonon_energy_meV": {"HSE06": 50, "DD-r²SCAN": 52, "HISS": 53, "r²SCAN": 50}, "Huang_Rhys_factor": {"HSE06": 18.0, "DD-r²SCAN": 19.0, "HISS": 20.0, "r²SCAN": 18.0}}, {"charge": -2, "net_spin_μB": 0, "structure_in_HSE06": "One H lies between the sites, with 2 Si at 1.65 to 1.70 Å. A 3-fold site of N is empty, 1.25 Å from the H. Of the host's other atoms, these have drawn together: Si–Si from 3.05 to 2.50 Å.", "relaxation_energy_eV": {"HSE06": 1.11, "DD-r²SCAN": 1.17, "HISS": 1.22, "r²SCAN": 1.08}, "phonon_energy_meV": {"HSE06": 54, "DD-r²SCAN": 56, "HISS": 57, "r²SCAN": 54}, "Huang_Rhys_factor": {"HSE06": 18.0, "DD-r²SCAN": 19.0, "HISS": 20.0, "r²SCAN": 18.0}}], "electron_capture": {"reaction": "v_N–H_i(-1) + e⁻ → v_N–H_i(-2)", "centre": "repulsive", "energy_released_eV": {"HSE06": 1.81, "DD-r²SCAN": 2.27, "HISS": 2.01, "r²SCAN": 1.57}, "barrier_on_the_curves_eV": {"r²SCAN": 0.06}, "Marcus's_barrier_eV": {"HSE06": 0.12, "DD-r²SCAN": 0.28, "HISS": 0.14, "r²SCAN": 0.06}, "emitted_light_eV": {"HSE06": 0.7, "DD-r²SCAN": 1.1, "HISS": 0.79, "r²SCAN": 0.49}, "its_width_at_0_K_eV": {"DD-r²SCAN": 0.64}, "absorbed_light_that_frees_the_carrier_eV": {"HSE06": 2.86, "DD-r²SCAN": 3.39, "HISS": 3.17, "r²SCAN": 2.6}, "direct_multiphonon_cross_section_at_300_K_cm²": {"HSE06": 7e-20, "DD-r²SCAN": 3.5e-21, "HISS": 4.6e-20, "r²SCAN": 2.3e-19}, "its_range_among_the_hybrids_in_decades": 1.3, "in_HSE06": {"coupling_eV_per_u½Å": 0.0091, "coupling_taken_at": "v_N–H_i(-2)", "Sommerfeld_factor_at_300_K": 0.0019, "coefficient_at_300_K_cm³_per_s": 9.7e-13, "cross_section_cm²": {"150 K": 7.7e-21, "450 K": 2.3e-19}, "its_activation_energy_near_300_K_eV": 0.08}}, "hole_capture": {"reaction": "v_N–H_i(-2) + h⁺ → v_N–H_i(-1)", "centre": "attractive", "energy_released_eV": {"HSE06": 3.96, "DD-r²SCAN": 4.68, "HISS": 4.61, "r²SCAN": 3.42}, "barrier_rests_on_an_extended_curve_in": "HSE06, DD-r²SCAN and HISS", "barrier_on_the_curves_eV": {"HSE06": "over 2.5", "DD-r²SCAN": "over 2.5", "HISS": "over 2.5", "r²SCAN": "not found, as too few points count"}, "Marcus's_barrier_eV": {"HSE06": 1.92, "DD-r²SCAN": "over 2.5", "HISS": 2.46, "r²SCAN": 1.33}, "emitted_light_eV": {"HSE06": 2.91, "DD-r²SCAN": 3.56, "HISS": 3.45, "r²SCAN": 2.39}, "its_width_at_0_K_eV": {"HSE06": 0.59, "DD-r²SCAN": 0.61, "HISS": 0.62, "r²SCAN": 0.58}, "absorbed_light_that_frees_the_carrier_eV": {"HSE06": 5.06, "DD-r²SCAN": 5.85, "HISS": 5.83, "r²SCAN": 4.5}, "doubts_on_the_cross_section": "In HSE06 the capture releases over three times its relaxation energy, where one vibration gives far too little, and other routes usually take over. An attractive centre often captures much faster through its hydrogen-like states.", "direct_multiphonon_cross_section_at_300_K_cm²": {"HSE06": "under 1e-24", "DD-r²SCAN": "under 1e-24", "HISS": "under 1e-24"}, "in_HSE06": {"coupling_eV_per_u½Å": 0.032, "coupling_taken_at": "v_N–H_i(-1)", "Sommerfeld_factor_at_300_K": 41.0}}, "agreement_between_methods": {"the_level_lies": {"in the gap's upper half": "HSE06, DD-r²SCAN, HISS and r²SCAN"}, "the_lower_barrier_on_the_curves_is": {"the electron's": "HSE06, DD-r²SCAN and HISS"}, "the_electron's_capture_is": {"inverted": "HSE06, DD-r²SCAN, HISS and r²SCAN"}, "the_hole's_capture_is": {"inverted": "HSE06, DD-r²SCAN, HISS and r²SCAN"}, "range_of_λ_among_the_hybrids_as_percent_of_its_mean": 10}, "atoms_in_HSE06": {"orbital_that_takes_the_carrier": "By Löwdin's projections at x = 0.5 and one k-point, which can make like atoms differ, it has 32% on Si3 (mostly p), 20% on Si2 (mostly p) and 13% on Si1 (mostly p), and 2% on the half of the atoms that is furthest from the defect.", "bonds_and_near_distances_that_change_most_Å_from_-1_to_-2": ["Si3–Si1 2.792 → 2.485", "Si3–H1 1.577 → 1.700", "Si1–N3 1.797 → 1.904", "Si2–Si1 2.601 → 2.503", "N1–Si3 1.774 → 1.850", "Si2–H1 1.711 → 1.646", "Si1–N2 1.816 → 1.859"], "shortest_distances_between_a_vacancy's_neighbours_Å": ["Si–Si 2.60 → 2.50 (3.05 in the perfect crystal)", "Si–Si 2.79 → 2.48 (2.91 in the perfect crystal)", "Si–Si 2.93 → 2.92 (3.05 in the perfect crystal)"], "columns": "atom | place at x = 0, in Å from the defect's middle | move to x = 1, in Å | moments at x = 0 and 1, in μB | Bader charges likewise", "nearest_atoms": ["H1 | 0.02 -0.39 -0.48 | 0.05 -0.08 0.05 | 0.04 0.00 | -0.77 -0.73", "Si1 | -0.67 0.81 1.80 | 0.04 0.01 -0.17 | 0.14 0.00 | 2.03 1.98", "Si2 | 1.36 -0.28 0.59 | -0.02 -0.06 0.02 | 0.17 0.00 | 2.46 2.28", "Si3 | -0.86 0.81 -0.98 | -0.02 0.06 0.15 | 0.27 0.00 | 2.67 2.16", "N1 | -0.05 0.46 -2.52 | -0.01 0.03 0.07 | 0.00 0.00 | -2.39 -2.38", "N2 | -2.36 0.15 1.90 | 0.01 -0.01 -0.02 | 0.02 0.00 | -2.37 -2.36", "N3 | 0.01 0.41 3.42 | 0.00 0.02 -0.03 | 0.01 0.00 | -2.39 -2.38"]}, "curves_in_HSE06": {"columns": "x | Q in u½Å | the cell's energy in eV above its own minimum, of v_N–H_i(-1) | of v_N–H_i(-2). Brackets mark a point that the curve leaves out, as one charge's electrons are changing their state there or before it, and a dash one that wasn't obtained.", "points": ["-1.79 | -3.03 | 2.502 | (5.096)", "-1.29 | -2.18 | 1.384 | (3.913)", "-0.84 | -1.41 | 0.595 | 2.730", "-0.40 | -0.68 | 0.140 | 1.691", "0.00 | 0.00 | 0.000 | 0.901", "0.25 | 0.42 | 0.054 | 0.521", "0.50 | 0.84 | 0.215 | 0.238", "0.75 | 1.27 | 0.479 | 0.061", "1.00 | 1.69 | 0.842 | 0.000", "1.38 | 2.33 | 1.564 | 0.153", "1.75 | 2.95 | 2.448 | 0.618", "2.11 | 3.56 | (3.544) | 1.422", "2.47 | 4.17 | – | 2.628"]}, "host_crystal": {"primitive_cell_Å": ["0.0000 0.0000 -2.9061", "3.8027 -6.5865 0.0000", "-7.6055 0.0000 0.0000"], "supercell_matrix": [[0, 2, 1], [0, 1, -1], [-4, -1, 0]], "nearest_image_Å": 13.2, "means_over_directions_in_r²SCAN": {"optical_permittivity": 4.02, "static_permittivity": 7.75, "mean_longitudinal_optical_phonon_meV": 130}, "masses_of_one_band_and_valley_in_HSE06": {"electron": {"density_of_states": 0.71, "harmonic_mean": 0.47}, "hole": {"density_of_states": 1.0, "harmonic_mean": 0.96}}}, "notes_on_the_results": {"notes_with_values_in_HSE06_unless_they_name_another_method": ["v_N–H_i(-1) is never the lowest charge (a negative U), by at least 0.60 eV: 0 and -2 are equal at 4.12 eV from the valence band's edge, though their lowest states and its own aren't all on one kind of site.", "This v_N–H_i(-2) lies 0.43 eV above the lowest that was found at that charge, and so is metastable. The level between the two charges' lowest states is at 3.53 eV from the valence band's edge."]}, "run_times": ["HSE06 relaxation and search for lower electronic states in our DFT code, 4 runs (168 atoms): 17 to 27 s each on one H100.", "HSE06 in our DFT code: both charges' relaxations, the points of both curves, and the searches for lower electronic states (168 atoms): 126 s on one H100.", "HSE06 relaxation of the perfect supercell, and band edges in the primitive cell, in our DFT code (168 atoms): 27 s on one H200.", "HSE06 electron–phonon couplings with the band edges in our DFT code (168 atoms): 103 s on one H100.", "DD-r²SCAN in our DFT code: both charges' relaxations, the points of both curves, and the searches for lower electronic states (168 atoms): 152 s on one H100.", "DD-r²SCAN relaxation of the perfect supercell, and band edges in the primitive cell, in our DFT code (168 atoms): 17 s on one H200.", "HISS in our DFT code: both charges' relaxations, the points of both curves, and the searches for lower electronic states (168 atoms): 161 s on one H100.", "HISS relaxation of the perfect supercell, and band edges in the primitive cell, in our DFT code (168 atoms): 37 s on one H200.", "r²SCAN in our DFT code: both charges' relaxations, the points of both curves, and the searches for lower electronic states (168 atoms): 605 s on 32 vCPUs (AMD EPYC 9755).", "r²SCAN relaxation of the perfect supercell, and band edges in the primitive cell, in our DFT code (168 atoms): 12 s on 32 vCPUs (AMD EPYC)."]}